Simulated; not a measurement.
{"formula": "Rh2CrAl", "space_group": "Fm-3m", "property": "magnetic ground state among collinear orders", "method": {"name": "r²SCAN", "program": "dft", "known_error": "On metals of V to Ni other than oxides and halides in our tests, it told rightly whether a magnet has a net moment or is an antiferromagnet in 82 of 96, made strong magnets' net moments 14% too large on average, and gave moments to 13 of 22 that have no magnetic order. Its competing phases and elements may have used any of our builds. Put on one zero, their energies agreed within 0.13 meV per atom in nine of ten, but about one magnetic run in fifty ended in another state."}, "notes": ["The moments are spins alone, and a site's is that within a sphere whose radius is about 0.4 of its atom's shortest bond.", "r²SCAN puts the magnetic metals Cr, Fe and Co too low in energy beside many of their compounds, so one that has been made can seem unstable, most of all where that element is among its competing phases.", "Plain r²SCAN's moments in the antiferromagnetic metals that we tested were about right where the measured ones are large, but 1 to 2 μB too high where those are about 2 μB or less. Plain r²SCAN also gives moments, small or large, to many metals that have no magnetic order."], "caution": "Some of these results are doubtful; see the notes after them.", "structure": {"cell": {"a": 6.008}, "sites": [["Rh", "8c", 0.25, 0.25, 0.25], ["Cr", "4a", 0, 0, 0], ["Al", "4b", 0.5, 0.5, 0.5]], "relaxed_in": "r²SCAN", "starting_structure": "a calculated one from the Alexandria database"}, "values": {"magnetic_order": "antiferromagnetic", "kind_of_order_is_decided_in_this_method": true, "net_moment_μB_per_formula_unit": 0.0, "site_moments_μB": {"Rh": [0.06, -0.06], "Cr": [2.91, -2.91]}, "list_of_orders": [{"order": "the ground state's order (spins opposed in half of the Cr–Cr pairs at 4.24 Å and all at 6.00 Å)", "energy_meV_per_magnetic_atom": -33}, {"order": "spins opposed in 2/3 of the Cr–Cr pairs at 4.24 Å and 1/3 at 6.00 Å", "energy_meV_per_magnetic_atom": -17.2}, {"order": "parallel spins", "energy_meV_per_magnetic_atom": 0}, {"order": "spins opposed in 2/3 of the Cr–Cr pairs at 4.24 Å and none at 6.00 Å", "energy_meV_per_magnetic_atom": 8.6}]}, "ground_state": {"method": "r²SCAN", "program": "dft", "energy_above_hull_meV_per_atom": 17}, "notes_on_the_results": {"notes": ["By their coarse meshes of k-points, the list's energies can be several meV off.", "Spins are opposed in half of the Cr–Cr pairs at 4.25 Å and in all at 6.01 Å. The spins form alternating (111) layers, 3.5 Å apart.", "This is the lowest state found from five collinear starts. The list's distances and energies, per Cr, are from rougher runs with fewer k-points, on the structure relaxed from parallel spins. With the two compared states relaxed and with the full k-points, this state lies 34 meV per Cr below parallel spins. The list leaves out the state without moments, which lies at +1523.", "In its magnetic order, a distortion strains the crystal by up to 0.2%, which is averaged out in the structure that is given."]}}